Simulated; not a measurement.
{"formula": "FeTe", "space_group": "Cmme", "property": "altermagnetism and spin splitting", "method": {"name": "r²SCAN+rVV10", "program": "dft", "known_error": "Its classing of a given order agreed with a second analysis for all 137 antiferromagnets in our tests, so it is as sure as the calculated order and structure."}, "notes": ["The values leave out spin–orbit coupling.", "The remaining notes are on the crystal's structure and ground state.", "In square sheets of Fe in tetrahedra, r²SCAN gives moments that are too large, and often a gap. Real crystals with such sheets are mostly metals, with smaller moments or, as in FeSe and LiFeAs, no magnetic order.", "r²SCAN+rVV10 can choose the wrong magnetic order, or give one to a crystal that really has none."], "caution": "The crystal's structure or ground state is in some doubt; see the notes after the results.", "values": {"is_altermagnet": false, "largest_spin_moment_within_a_sphere_μB": 3.06}, "measured": ["Measured on FeTe (P4/nmm): ordered moment 2 μB (for Fe, approximate value, slight excess Fe, neutron diffraction).", "Measured on FeTe (P4/nmm): ordered moment 2.3 μB (for Fe, approximate).", "Measured on FeTe (P4/nmm): ordered moment 2 μB (for Fe)."], "structure": {"cell": {"a": 5.499, "b": 5.883, "c": 6.217}, "sites": [["Fe", "4a", 0.25, 0, 0], ["Te", "4g", 0, 0.25, 0.2675]], "relaxed_in": "r²SCAN+rVV10", "starting_structure": "a calculated one from the Open Quantum Materials Database"}, "ground_state": {"method": "r²SCAN+rVV10", "program": "dft", "energy_above_hull_meV_per_atom": 0, "magnetic_order": "antiferromagnetic"}, "notes_on_the_results": {"notes": ["In the calculated order, spins are parallel out to 2.75 Å, and opposed in all of the Fe–Fe pairs at 2.94 Å and in all at 4.03 Å. The real crystal's pattern can be another.", "It isn't an altermagnet, since a translation takes one spin's atoms to the other's, which makes the two spins' bands the same at every k-point. None of the orders that were searched is one.", "The remaining notes are on the crystal's structure and ground state.", "The crystal's relaxation began in space group Pmmn with 4 atoms in the primitive cell, and didn't keep that symmetry.", "Only estimates put some other structures of this formula higher, so one may still be lower. They rest partly on a stored DFT result in the DFT code's r²SCAN, shifted by a fit to the scale of the DFT code's r²SCAN+rVV10, and partly on a structure that a learned potential relaxed, and DFT didn't."]}}